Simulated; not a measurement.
{"formula": "Hf4Fe3Pd", "space_group": "Pmmm", "property": "magnetic ordering temperature, exchange couplings and magnons", "method": {"name": "r²SCAN linear response, with a classical Monte Carlo", "program": "The DFT code and UppASD 6.0.2"}, "notes": ["The spins are turned slightly, with all the electrons free to relax, and the energy is mapped on E = −Σ J e·e over pairs of unit vectors, so a positive J favours parallel spins.", "The model leaves out anisotropy, which can hold a collinear order against a small gain.", "The Curie–Weiss temperature is much rougher than an ordering temperature, and can have the wrong sign where couplings compete.", "A coupling's neighbours are the number of such pairs that an atom of its first site has, on average.", "An element's sites are numbered as they come in the structure.", "The values leave out spin–orbit coupling.", "The remaining notes are on the crystal's structure and ground state.", "r²SCAN puts the magnetic metals Cr, Fe and Co too low in energy beside many of their compounds, so one that has been made can seem unstable, most of all where that element is among its competing phases.", "r²SCAN can give a metal moments that are too large, or that the real one lacks, and can choose the wrong order."], "caution": "Some of these results are doubtful; see the notes after them.", "structure": {"cell": {"a": 3.201, "b": 4.558, "c": 8.972}, "sites": [["Hf", "1a", 0, 0, 0], ["Hf", "1c", 0, 0, 0.5], ["Hf", "2r", 0, 0.5, 0.2365], ["Fe", "1f", 0.5, 0.5, 0], ["Fe", "2s", 0.5, 0, 0.2524], ["Pd", "1h", 0.5, 0.5, 0.5]], "relaxed_in": "r²SCAN", "starting_structure": "a calculated one from the Alexandria database"}, "values": {"curie_temperature_K": null, "mean_field_temperature_K": 608, "curie_weiss_temperature_K": 594, "model_keeps_the_order": false, "magnon_bandwidth_meV": null, "mean_spins_by_hirshfeld_partitioning_μB": {"Fe1": 1.25, "Fe2": 1.34}, "chief_couplings": [{"pair": "Fe1–Fe1", "distance_Å": 3.2, "neighbours": 2, "J_meV": 27.0}, {"pair": "Fe2–Fe2", "distance_Å": 3.2, "neighbours": 2, "J_meV": 22.3}, {"pair": "Fe2–Fe2", "distance_Å": 6.36, "neighbours": 2, "J_meV": 14.8}, {"pair": "Fe2–Fe2", "distance_Å": 6.4, "neighbours": 2, "J_meV": 10.1}, {"pair": "Fe2–Fe2", "distance_Å": 6.43, "neighbours": 2, "J_meV": 10.3}, {"pair": "Fe1–Fe2", "distance_Å": 3.21, "neighbours": 4, "J_meV": 29.5}]}, "ground_state": {"method": "r²SCAN", "program": "dft", "energy_above_hull_meV_per_atom": 88, "magnetic_order": "ferromagnetic"}, "notes_on_the_results": {"notes": ["In this calculation it is a metal. The moments on Hf1 (0.58 μB), Hf2 (0.39 μB) and Hf3 (0.51 μB) count as induced, and not as spins. Induced moments are by Hirshfeld's partitioning. The spins of Fe1 and Fe2 are given the atoms' own moments, by Hirshfeld's partitioning, since the DFT code's figure for the moment that turns with each is much smaller, or of the other sign. The magnons depend on that choice, and are rough.", "All of one atom's couplings add up to: Fe1 +182, Fe2 +142 meV. The model fades them out between 12 and 24 Å, and each sum is of the faded ones, though the chief couplings are given whole.", "Cooled in UppASD, the model ends in a spiral or canted state, 0.54 meV per spin below this order. That gain is 0.7% of the cooled state's energy. In that state the Fe1–Fe2 pairs at 3.21 Å that are parallel in this order have a mean cosine of +0.85, and the Fe2–Fe2 pairs at 5.57 Å that are parallel in this order have a mean cosine of +0.45.", "In a classical Monte Carlo (UppASD) the cooled state orders at 422 K, against 608 K in mean field. Since that state isn't the collinear order that was calculated, only the mean-field figure, which is nearly the same for both, is given as a value.", "The response is on a k-mesh of 810 points, with a smearing of 0.1 eV.", "A metal's distant couplings converge slowly. In our test on 142 metals of up to 16 atoms, by the force theorem, a k-mesh 1.5 times as fine, with the couplings faded out by 36 Å, changed the mean-field temperature by a median 1%. It changed those stiffnesses and magnon speeds that we would give as values by a median 3%, and one in ten by over 14%, and it reversed the order's stability against small turns in 9 of the metals."]}, "run_times": {"this_property": ["r²SCAN single point (8 atoms, 126 k-points, spin-polarised, light settings): 13 s on 4 vCPUs (AMD EPYC).", "r²SCAN single point with exchange couplings (8 atoms, 810 k-points, spin-polarised): 8.1 min on 8 vCPUs (Intel Xeon).", "UppASD, classical Heisenberg Monte Carlo temperature scan with the model's ground state (3 spins and 1,988 couplings per cell, supercells of some thousands of spins): 6.5 min on 4 vCPUs (AMD EPYC).", "Together these used 92 vCPU-minutes."]}}